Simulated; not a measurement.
{"step": "Al(N(CH3)2)2* + TiBr4* → Al(N(CH3)2)2Br* + TiBr3*", "face": "γ-TiAl(110)", "about": "Part of a network of reactions for the thermal atomic layer deposition of TiAl on itself. The slab was cut from the crystal at rev-vdW-DF2's lattice (a = 2.808, c = 4.064 Å), and is 8.4 Å thick, with its lowest 57% of atoms held and Al outermost. Its indices are those of the usual four-atom cell, whose a is √2 times that one. In rev-vdW-DF2 it had the lowest surface energy, by only 1 to 3%, of 8 endings of 5 low-index faces that aren't polar, each in its smallest cell, at chemical potentials midway between those of the film's equilibria with its two neighbouring solids. In rev-vdW-DF2's tests of this slab with Cl, CO and an adatom, a finer k-mesh than the energies' moved an energy of adsorption by up to 0.02 eV (1.3%), a wider cell (where the site was the same) by 0.02 eV (1.4%), and more held layers by 0.09 eV (6.0%), where the percentages are of those energies' mean size. The film is taken to be this form of the crystal, though it may grow in another, or be amorphous. The clean slab has no moment in rev-vdW-DF2, but r²SCAN+rVV10 has a magnetic state that is 5 meV an atom lower, which isn't used.", "method": "Plane-wave PAW DFT in our DFT code. rev-vdW-DF2 made the structures and vibrations, from starts that learned potentials proposed, and r²SCAN+rVV10, optB88-vdW and RPBE are single points on those structures. optB88-vdW is close kin to rev-vdW-DF2, so their agreement shows little, and RPBE has no dispersion, so it binds large fragments too weakly. A star marks what is adsorbed. Each fragment is alone in its cell on a clean face, where a film that grows is crowded and rough. Energies are electronic, with no zero-point energy unless they say so. The slab is Al64Ti48, with its lowest 64 atoms held, in a cell of 1.83 nm² by 27.5 Å, with a dipole correction. Its k-mesh is 2×2 shifted for structures and 2×2 shifted for energies, which are extrapolated from a Gaussian smearing of 0.2 eV. Each energy had a search for lower electronic states. rev-vdW-DF2's also tested for a magnet, and the other methods have spin only where it found one. Wavenumbers are with the slab held still, so by the reduced mass the stretch of a bond to one of its atoms is too low, by up to about half where that atom is much the lighter. Reactants and products are each at their lowest found, and apart, from runs that aren't among those timed here. For a metal complex that any cycle doses, a whole silane, H2, O2, O3 and N2O, that is only among the forms in which it lands from the gas. Atoms count as bonded within 1.22 times the sum of their covalent radii plus 0.1 Å, and hollows of different stacking aren't told apart.", "search": "The learned potential PET-MAD began 18 scans and 40 guesses with the bonds half made, and refined the lowest, which it also tried at 24 other places. Another learned potential climbed from 32 copies of the lowest tops. DFT tried 2 of the lowest paths, and a lower one may exist. Moves between sites and conformers are taken to be faster than the step. One calculator jumped between all these structures, which is the likely cause of any warning on its trajectory's energy.", "known_errors": ["Against 15 barriers of small molecules on Ru, Rh, Ir and NiAl, derived from measurements (three are those of functionals that match molecular beams, one of them RPBE), the mean absolute error was 0.41 eV (46% of the mean size) in rev-vdW-DF2, 0.50 (55%) in r²SCAN+rVV10, 0.35 (39%) in optB88-vdW and 0.16 (18%) in RPBE. On average rev-vdW-DF2 put the 7 from the gas 0.56 eV (77%) too low, the 5 splittings on the surface 0.29 eV (31%) too low and the 3 recombinations 0.28 eV (22%) too high. In rev-vdW-DF2, 29 differences between them of over 0.2 eV (0.87 on average) were 58% off, and 86% had the right sign. So rev-vdW-DF2 missed our pass mark (0.2 eV and 25%, with differences under 50% off and 85% right in sign). RPBE met it. Trends between faces are barely tested. No measured case had a halogen, a precursor or a large ligand, or was on Mo or a silicide.", "In all 26 whole reactions that were checked against tabulated enthalpies (of metal halides, carbonyls and RuO₄), all four methods put the way from the gaseous precursor to the film too far uphill, by a mean 1.6 to 1.9 eV a molecule (47% to 57% of the mean size). Their spread doesn't show this error, and how it's shared among the steps is unknown.", "A random 162 steps were searched again on PET-MAD alone, about three times as hard and from another seed. In rev-vdW-DF2 its top was over 0.1 eV lower (about 14% of a typical barrier) in 24, and that much higher in 11. Only 10 of the lower ones were converged saddles that lead to the products, and those were at most 0.5 eV lower.", "As a test of the program alone, VASP made r²SCAN+rVV10 single points on the same structures for 1099 steps of smaller fragments without spin. Its barriers differed from our DFT code's by a mean 0.004 eV (0.6% of their mean size), and by at most 0.03."], "outcome": "The top is a saddle that was converged on DFT's forces, with a negative curvature along its mode. DFT relaxations from its two sides gave the structures before and after it. Those could stop at 0.05 eV/Å, so either may be a shelf and no true minimum.", "top_above_the_reactants_eV": {"rev-vdW-DF2": 0.25, "r²SCAN+rVV10": 0.3, "optB88-vdW": 0.23, "RPBE": 0.47, "range": "0.24 eV, 77% of their mean size (0.07 eV without RPBE)"}, "reaction_energy_eV": {"rev-vdW-DF2": 0.02, "r²SCAN+rVV10": 0.03, "optB88-vdW": -0.01, "RPBE": 0.02, "range": "0.04 eV, of values near zero (0.04 eV without RPBE)", "signs": "too near zero to tell"}, "rates": {"about": "By transition-state theory, at kT/h over the highest in free energy of the top and the two sides, with no tunnelling, diffusion or count of equivalent paths. Where two fragments meet, a constant is per site, and is to be multiplied by both coverages. The adsorbate's atoms vibrate harmonically on a rigid slab, with imaginary modes and those under 50 cm⁻¹ raised to that, which understates the entropy of what is loosely bound.", "°C": [200, 300, 400], "forward": {"rev-vdW-DF2_zero_point_change_to_the_top_eV": 0.01, "rev-vdW-DF2_prefactor_over_the_top_at_300_°C_per_s": "3.5e+12", "log10_rate_constant_per_s": {"rev-vdW-DF2": [9.8, 10.3, 10.6], "r²SCAN+rVV10": [9.3, 9.9, 10.3], "optB88-vdW": [10.1, 10.5, 10.8], "RPBE": [7.5, 8.4, 9.0], "range": [2.6, 2.1, 1.8], "range_without_RPBE": [0.8, 0.6, 0.5]}}, "backward": {"rev-vdW-DF2_zero_point_change_to_the_top_eV": -0.02, "rev-vdW-DF2_prefactor_over_the_top_at_300_°C_per_s": "2.4e+12", "log10_rate_constant_per_s": {"rev-vdW-DF2": [10.1, 10.6, 10.9], "r²SCAN+rVV10": [9.7, 10.2, 10.6], "optB88-vdW": [10.1, 10.5, 10.8], "RPBE": [7.8, 8.6, 9.2], "range": [2.3, 2.0, 1.7], "range_without_RPBE": [0.4, 0.4, 0.3]}}}, "in_rev-vdW-DF2": {"apart": {"Al(N(CH3)2)2*": "Al to 4 Al and 1 Ti; N to 1 Al (×2)", "TiBr4*": "Ti to 4 Al and 1 Ti; Br to 1 Al (×4)", "Al(N(CH3)2)2Br*": "Al to 4 Al and 1 Ti; N to 1 Al (×2)", "TiBr3*": "Ti to 4 Al and 1 Ti; Br to 1 Al (×3)"}, "along_the_path": {"before": {"eV_against_the_top_on_the_structures_mesh": -0.48, "parting_Ti20–Br23_Å": 2.62, "forming_Al1–Br23_Å": 4.74, "bonded": "Al to 4 Al and 1 Ti; N to 1 Al (×2); Ti to 4 Al and 1 Ti; Br to 1 Al (×4)"}, "top": {"eV_against_the_top_on_the_structures_mesh": 0.0, "parting_Ti20–Br23_Å": 3.77, "forming_Al1–Br23_Å": 3.16, "bonded": "Al to 4 Al and 1 Ti; N to 1 Al (×2); Ti to 4 Al and 1 Ti; Br to 1 Al (×3); Br to 2 Al"}, "after": {"eV_against_the_top_on_the_structures_mesh": -0.15, "parting_Ti20–Br23_Å": 4.4, "forming_Al1–Br23_Å": 2.52, "bonded": "Al to 3 Al and 1 Ti; N to 1 Al (×2); Ti to 4 Al and 1 Ti; Br to 1 Al (×4)"}}, "at_the_top": {"bonds_to_the_slab_Å": {"Al1–Ti(s)": [2.63], "Al1–Al(s)": [2.72, 2.73, 2.79, 3.05], "N6–Al(s)": [2.08], "N15–Al(s)": [2.1], "Ti20–Ti(s)": [2.68], "Ti20–Al(s)": [2.87, 2.89, 2.95, 3.0], "Br21–Al(s)": [2.58], "Br22–Al(s)": [2.61], "Br23–Al(s)": [2.68, 2.78], "Br24–Al(s)": [2.64]}, "own_bonds_Å": {"Al1–N6": 1.98, "C2–N6": 1.48, "N6–C7": 1.48, "Al1–N15": 1.96, "C11–N15": 1.48, "N15–C16": 1.48, "Ti20–Br21": 2.57, "Ti20–Br22": 2.57, "Ti20–Br24": 2.52}, "bader_charge_e": -2.37, "bader_charges_e": {"Al1": 1.13, "C2": 0.28, "N6": -1.5, "C7": 0.29, "C11": 0.29, "N15": -1.5, "C16": 0.29, "Ti20": 1.1, "Br21": -0.71, "Br22": -0.69, "Br23": -0.74, "Br24": -0.68}, "work_function_eV": {"clean": 4.27, "with_it": 4.07}, "d_band_centre_of_the_bonded_atoms_when_clean_eV": 1.13, "moment_of_the_cell_μB": 0.32, "largest_move_of_a_slab_atom_Å": 0.22, "wavenumbers_cm-1": "51i 32 47 49 63 71 84 89 94 97 101 104 113 121 125 131 159 170 191 193 201 210 221 234 249 259 266 268 285 297 354 360 401 424 493 525 879 883 1012 1016 1073 1074 1084 1093 1132 1135 1197 1200 1382 1384 1408 1411 1413 1420 1432 1433 1437 1439 1449 1453 2890 2892 2902 2904 2943 2956 2959 2960 2961 3012 3017 3023", "structure_Å": "Al1 0.00 0.00 1.30; C2 -2.29 0.96 2.79; H3 -1.80 1.12 3.77; H4 -3.38 0.88 2.96; H5 -2.10 1.83 2.16; N6 -1.78 -0.27 2.14; C7 -2.10 -1.43 3.01; H8 -3.18 -1.43 3.22; H9 -1.85 -2.37 2.51; H10 -1.56 -1.37 3.97; C11 1.24 2.07 2.92; H12 2.14 2.70 3.03; H13 0.86 1.82 3.93; H14 0.47 2.67 2.41; N15 1.55 0.83 2.17; C16 2.55 0.07 2.95; H17 2.14 -0.24 3.93; H18 3.44 0.70 3.13; H19 2.86 -0.84 2.41; Ti20 1.96 -6.39 1.50; Br21 4.01 -5.36 2.65; Br22 2.49 -8.63 2.62; Br23 0.92 -2.85 2.30; Br24 -0.32 -6.42 2.57; Ti(s) -0.17 0.22 -1.31; Al(s) -2.50 -0.58 0.21; Al(s) -0.24 -2.34 -0.06; Al(s) -0.13 2.70 -0.11; Al(s) 2.20 1.18 0.20; Ti(s) 1.98 -6.36 -1.19; Al(s) -0.41 -7.23 0.06; Al(s) 2.10 -3.81 -0.02; Al(s) 1.90 -8.89 0.09; Al(s) 4.36 -5.40 0.10"}}, "notes": ["Whatever has over nine atoms other than H is in a wider cell than the rest. Each energy is taken against its own cell's clean slab."], "doubts": ["Some of these results are doubtful; see the notes after them."], "notes_on_the_results": {"doubts": ["TiBr3* has a moment, but r²SCAN+rVV10 would make the whole slab a magnet. So that method ran without spin, and its energy includes rev-vdW-DF2's change with spin, of -0.00 eV.", "TiBr3* has a moment in RPBE that differs from rev-vdW-DF2's by over 2 μB, so that energy may include the slab's own magnetism.", "The top has a moment, but r²SCAN+rVV10 would make the whole slab a magnet. So that method ran without spin, and its energy includes rev-vdW-DF2's change with spin, of -0.00 eV.", "The top has a moment in RPBE that differs from rev-vdW-DF2's by over 2 μB, so that energy may include the slab's own magnetism.", "The top had the program's warning on its electronic state: unconfirmed state.", "The minimum just before the top, with the reactants side by side, lies 0.23 eV below them apart, so the barrier from there is that much higher."]}, "run_times": ["a search for a fragment's poses with the learned potential PET-MAD (131 atoms): 599 s on 16 vCPUs (AMD EPYC).", "a search for a step's saddles with the learned potential PET-MAD (136 atoms): 2,496 s on 16 vCPUs (AMD EPYC).", "rev-vdW-DF2 search for a saddle and its ends in our DFT code, with the learned potential PET-MAD choosing the steps (136 atoms): 2,036 s on 16 vCPUs (AMD EPYC).", "rev-vdW-DF2 relaxation of a slab in our DFT code (112 atoms): 58 s on 16 vCPUs (AMD EPYC).", "rev-vdW-DF2 single point on a slab in our DFT code, with a search for lower electronic states, 4 runs (112 to 136 atoms): 32 to 1,517 s each on 16 vCPUs (AMD EPYC, Intel Xeon).", "r²SCAN+rVV10 single point on a slab in our DFT code, with a search for lower electronic states, 2 runs (112 to 136 atoms): 96 to 162 s each on 16 vCPUs (AMD EPYC).", "optB88-vdW single point on a slab in our DFT code, with a search for lower electronic states, 2 runs (112 to 136 atoms): 53 to 3,959 s each on 16 vCPUs (AMD EPYC, Intel Xeon).", "RPBE single point on a slab in our DFT code, with a search for lower electronic states, 2 runs (112 to 136 atoms): 35 to 1,310 s each on 16 vCPUs (AMD EPYC, Intel Xeon).", "searches for saddles and their ends with a learned potential, and not DFT (136 atoms): 27 s on one shared H100.", "rev-vdW-DF2 force constants of an adsorbate by finite differences in our DFT code, 4 runs (136 atoms): 1,674 to 6,934 s each on 16 vCPUs (AMD EPYC, Intel Xeon)."]}